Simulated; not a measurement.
{"formula": "Cu3SiO4", "space_group": "I-42m", "property": "electronic permittivity and Born charges", "method": {"name": "HSE06 perturbation theory, with the ions held, on the structure from r²SCAN, in its magnetic order", "program": "dft", "known_error": "In our tests of HSE06 on 15 magnetic insulators, beside four in which it gave no value or didn't finish, the electronic permittivity was typically 6% from the measured one, and no crystal's mean error was much over 10%, except in two compounds of Eu, whose values were 20 and 51% too high."}, "notes": ["HSE06, or a U, can also open a gap in a crystal that is really a metal, and an insulator's response then doesn't apply to it.", "The indices and the reflectance, at normal incidence, hold well below the gap and above the vibrations, and the polarisability is by Clausius and Mossotti's relation. A single permittivity is a mean over directions, and the single index and the reflectance follow from the mean electronic permittivity. The principal indices are listed lowest first, and the birefringence is their spread.", "Tensors have x along a and y in the plane of a and b, and a Born tensor is that of the atom at its site's listed position, with a row for each direction of the field. An element's sites are numbered in the structure's order.", "The structure's stability wasn't tested in HSE06.", "The remaining notes are on the crystal's structure and ground state.", "r²SCAN binds monovalent Cu in oxides too weakly against divalent Cu and the metal, by about 0.1 eV for each Cu atom in our test against measurement. So it makes Cu₂O unstable against CuO and Cu, though the real one is stable.", "Without a U, r²SCAN can turn an insulating oxide or halide with moments into a metal.", "r²SCAN can give a metal moments that are too large, or that the real one lacks, and can choose the wrong order."], "caution": "Some of these results are doubtful; see the notes after them.", "structure": {"cell": {"a": 4.44, "c": 8.912}, "sites": [["Cu", "2a", 0, 0, 0], ["Cu", "4d", 0, 0.5, 0.25], ["Si", "2b", 0, 0, 0.5], ["O", "8i", 0.2137, 0.2137, 0.3947]], "relaxed_in": "r²SCAN", "starting_structure": "a calculated one from the Open Quantum Materials Database"}, "values": {"electronic_permittivity": 8.15, "refractive_index": 2.86, "principal_refractive_indices": [2.679, 2.679, 3.18], "birefringence": 0.502, "reflectance_below_the_gap": 0.232, "electronic_polarisability_Å3_per_formula_unit": 14.8, "electronic_permittivity_tensor": [[7.17, 0, 0], [0, 7.17, 0], [0, 0, 10.1]], "born_charges_e": [{"site": "Cu1", "mean": 3.01, "tensor": [[2.58, 0, 0], [0, 2.58, 0], [0, 0, 3.88]]}, {"site": "Cu2", "mean": 1.07, "tensor": [[1.14, 0.49, 0], [-0.49, 1.14, 0], [0, 0, 0.95]]}, {"site": "Si", "mean": 3.33, "tensor": [[3.96, 0, 0], [0, 3.96, 0], [0, 0, 2.06]]}, {"site": "O", "mean": -2.12, "tensor": [[-2.2, -0.52, 0.42], [-0.52, -2.2, 0.42], [-0.05, -0.05, -1.96]]}]}, "ground_state": {"method": "r²SCAN", "program": "dft", "energy_above_hull_meV_per_atom": 144, "magnetic_order": "ferromagnetic", "kind_of_order_is_decided_in_this_method": false}, "notes_on_the_results": {"notes": ["The crystal has no gap in r²SCAN, and a separate run found one of 0.63 eV in HSE06.", "Where the gap without exact exchange is narrow or closed, as it is here, HSE06's electronic permittivity can be far off.", "The remaining notes are on the crystal's structure and ground state.", "The magnetic order is undecided, since the lowest states are too close to rank with confidence.", "The Cu ions lie on a symmetry axis and, by a rough count from the net moment, may have their d level partly filled, and no run started from a Jahn–Teller distortion that alternates from ion to ion. So r²SCAN could have missed a gap that needs such a distortion, or an order of the orbitals or charges."]}, "run_times": {"this_property": ["HSE06 single point (8 atoms, 5×5×5 k-mesh, spin-polarised): 24 s on 16 vCPUs (AMD EPYC).", "HSE06 DFPT permittivity and Born charges with their ground state (8 atoms, 5×5×5 k-mesh, further k-points of its own for the field's response, spin-polarised): 6.8 min on 16 vCPUs (AMD EPYC).", "Together these used 1.9 vCPU-hours."]}}